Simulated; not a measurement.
{"formula": "YCuAsO", "space_group": "P4/nmm", "property": "electric field gradients and quadrupole couplings", "method": {"name": "r²SCAN", "program": "dft", "known_error": "In our tests on 74 crystals, 83 quadrupole couplings of various elements lay typically 10% from the measured ones, and within 25% four times in five, though small ones can be far off."}, "notes": ["The gradients are for atoms at rest. Vzz is the tensor's principal value of largest size. A coupling is the size of eQVzz/h, for the isotope's tabulated quadrupole moment Q (Stone, IAEA, INDC(NDS)-0833, 2021).", "The remaining notes are on the crystal's structure and ground state.", "r²SCAN binds monovalent Cu in oxides too weakly against divalent Cu and the metal, by about 0.1 eV for each Cu atom in our test against measurement. So it makes Cu₂O unstable against CuO and Cu, though the real one is stable."], "caution": "Some of these results are doubtful; see the notes after them.", "values": {"sites": {"Y": {"Vzz_1e21_V_per_m2": 7.32, "asymmetry": 0.0}, "Cu": {"Vzz_1e21_V_per_m2": 1.28, "asymmetry": 0.0, "Vzz_axis": "along c", "isotope": "63Cu", "quadrupole_coupling_size_MHz": 6.8, "highest_NQR_line_MHz": 3.4}, "As": {"Vzz_1e21_V_per_m2": -6.66, "asymmetry": 0.0, "isotope": "75As", "quadrupole_coupling_size_MHz": 50.0, "highest_NQR_line_MHz": 25.0}, "O": {"Vzz_1e21_V_per_m2": 1.31, "asymmetry": 0.0, "isotope": "17O", "quadrupole_coupling_size_MHz": 0.808, "highest_NQR_line_MHz": 0.242}}}, "structure": {"origin_choice": 2, "cell": {"a": 3.885, "c": 8.622}, "sites": [["Y", "2c", 0.25, 0.25, 0.3719], ["Cu", "2a", 0.75, 0.25, 0], ["As", "2c", 0.25, 0.25, 0.8316], ["O", "2b", 0.75, 0.25, 0.5]], "relaxed_in": "r²SCAN", "starting_structure": "a calculated one from the Open Quantum Materials Database"}, "ground_state": {"method": "r²SCAN", "program": "dft", "energy_above_hull_meV_per_atom": 23, "magnetic_order": "none"}, "notes_on_the_results": {"notes": ["By Löwdin's projections, Cu's d orbitals hold 9.69 electrons, and dxy + dx²−y² − (dxz + dyz)/2 − dz² is +0.02, with z along the axis of Vzz. These counts move charge from anions to cations, so they compare only between sites with like neighbours, and to about 0.03 electron. A positive imbalance makes Vzz more positive, but uneven p orbitals, which aren't counted, often outweigh it.", "At Y, As and O, a coarser mesh of k-points may change the gradient by up to a quarter, or by 0.04 × 10²¹ V/m² where it is small."]}, "run_times": {"this_property": ["r²SCAN single point with electric field gradients (8 atoms, 3,072 k-points): 15 s on 16 vCPUs (AMD EPYC).", "r²SCAN single point with electric field gradients (8 atoms, 1,440 k-points): 25 s on 4 vCPUs (AMD EPYC).", "r²SCAN single point (8 atoms, 648 k-points): 20 s on 4 vCPUs (AMD EPYC).", "Together these used 7.0 vCPU-minutes."]}}